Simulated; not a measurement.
{"formula": "Sc2Si3", "space_group": "Fdd2", "property": "electric field gradients and quadrupole couplings", "method": {"name": "r²SCAN", "program": "dft", "known_error": "In our tests on 74 crystals, 83 quadrupole couplings of various elements lay typically 10% from the measured ones, and within 25% four times in five, though small ones can be far off."}, "notes": ["The gradients are for atoms at rest. Vzz is the tensor's principal value of largest size. A coupling is the size of eQVzz/h, for the isotope's tabulated quadrupole moment Q (Stone, IAEA, INDC(NDS)-0833, 2021). A site's number counts its element's sites in the structure's order."], "caution": "Some of these results are doubtful; see the notes after them.", "values": {"sites": {"Sc": {"Vzz_1e21_V_per_m2": 0.7, "asymmetry": 0.32, "Vzz_axis": "at 62° to its shortest bond (to Si)", "isotope": "45Sc", "quadrupole_coupling_size_MHz": 3.73, "highest_NQR_line_MHz": 0.791}, "Si1": {"Vzz_1e21_V_per_m2": -1.34, "asymmetry": 0.15}, "Si2": {"Vzz_1e21_V_per_m2": 4.05, "asymmetry": 0.61}}}, "structure": {"cell": {"a": 9.038, "b": 13.715, "c": 5.326}, "sites": [["Sc", "16b", 0.0728, 0.1988, 0], ["Si", "8a", 0, 0, 0.1548], ["Si", "16b", 0.0723, 0.1203, 0.5019]], "relaxed_in": "r²SCAN", "starting_structure": "a calculated one from the Alexandria database"}, "ground_state": {"method": "r²SCAN", "program": "dft", "energy_above_hull_meV_per_atom": 87, "magnetic_order": "none"}, "notes_on_the_results": {"notes": ["At Si1 and Si2, a coarser mesh of k-points may change the gradient by up to a quarter, or by 0.04 × 10²¹ V/m² where it is small."]}, "run_times": {"this_property": ["r²SCAN single point with electric field gradients, 2 runs (10 atoms): 10 s (1,152 k-points) and 15 s (2,268 k-points) on 16 vCPUs (AMD EPYC)."]}}